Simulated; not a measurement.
{"formula": "HfZn2", "space_group": "P-62m", "property": "electric field gradients and quadrupole couplings", "method": {"name": "r²SCAN", "program": "dft", "known_error": "In our tests on 74 crystals, 83 quadrupole couplings of various elements lay typically 10% from the measured ones, and within 25% four times in five, though small ones can be far off."}, "notes": ["The gradients are for atoms at rest. Vzz is the tensor's principal value of largest size. A coupling is the size of eQVzz/h, for the isotope's tabulated quadrupole moment Q (Stone, IAEA, INDC(NDS)-0833, 2021). A site's number counts its element's sites in the structure's order.", "Spin–orbit coupling is left out, which can move the gradients at and beside Hf. In our tests it moved some heavy elements' by next to nothing, and Bi's in Bi₂Se₃ by over half."], "caution": "Some of these results are doubtful; see the notes after them.", "structure": {"cell": {"a": 6.482, "c": 4.038}, "sites": [["Hf", "3f", 0.4366, 0, 0], ["Zn", "1a", 0, 0, 0], ["Zn", "2d", "1/3", "2/3", 0.5], ["Zn", "3g", 0.7592, 0, 0.5]], "relaxed_in": "r²SCAN", "starting_structure": "a calculated one from the Alexandria database"}, "values": {"sites": {"Hf": {"Vzz_1e21_V_per_m2": -25.6, "asymmetry": 0.38, "isotope": "177Hf", "quadrupole_coupling_size_MHz": 2084, "highest_NQR_line_MHz": 440}, "Zn1": {"Vzz_1e21_V_per_m2": -2.58, "asymmetry": 0.0, "Vzz_axis": "along c", "isotope": "67Zn", "quadrupole_coupling_size_MHz": 7.6, "highest_NQR_line_MHz": 2.28}, "Zn2": {"Vzz_1e21_V_per_m2": -3.56, "asymmetry": 0.0, "Vzz_axis": "along c", "isotope": "67Zn", "quadrupole_coupling_size_MHz": 10.5, "highest_NQR_line_MHz": 3.15}, "Zn3": {"Vzz_1e21_V_per_m2": -0.51, "asymmetry": 0.85, "Vzz_axis": "at right angles to c", "isotope": "67Zn", "quadrupole_coupling_size_MHz": 1.51, "highest_NQR_line_MHz": 0.409}}}, "ground_state": {"method": "r²SCAN", "program": "dft", "energy_above_hull_meV_per_atom": 0, "magnetic_order": "none"}, "notes_on_the_results": {"notes": ["At Hf, a coarser mesh of k-points may change the gradient by up to a quarter, or by 0.04 × 10²¹ V/m² where it is small.", "Where the asymmetry is near 1, Vzz's sign and axis say little."]}, "run_times": {"this_property": ["r²SCAN single point with electric field gradients (9 atoms, 3,380 k-points): 28 s on 16 vCPUs (AMD EPYC).", "r²SCAN single point with electric field gradients (9 atoms, 1,600 k-points): 51 s on 4 vCPUs (AMD EPYC).", "Together these used 11 vCPU-minutes."]}}